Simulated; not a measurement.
{"formula": "Zr2Ni6Si", "space_group": "C2/m", "property": "orbital make-up of the electronic states", "method": {"name": "r²SCAN, with Löwdin's projections of the states", "program": "our DFT code", "known_error": "In our tests on 61 crystals, our DFT code and VASP agreed within 0.05 eV on a centre and 1 point on a share nine times in ten, but another choice of orbitals often changes a share by 10 to 60% of itself, and typically moves a centre by 0.1 eV, or by 0.3 for an early metal's d and 0.7 for a metal's p."}, "notes": ["Our DFT code projects the states on free atoms' orbitals, made orthogonal by Löwdin's method, and our own script averages over energy, so counts and shares are approximate.", "A shell's centre is the mean energy of the middle 80% of its filled states, over all its element's atoms, and its marks are the means around their 10% and 90% points. Its count includes its share of the bonds, so a formally empty shell has one too.", "Energies are from the Fermi level, and states are counted down to −12 eV, or −17 for Zr 4d and Si 3p. A shell may have gaps between its marks, so its centre is a mean and needn't be a level. Weight in a distant band can pull a mark far out, and the centre too.", "Densities of states are of both spins, and are converged to about 5%, except beside narrow peaks and in dips. Those at the Fermi level are averaged over about 0.1 eV, so beside a steep edge they take in its tail.", "The rest of the states lies in shells that aren't named, such as most elements' outer s, or in no orbital, as between the atoms. Most metals' empty p shells aren't projected on, so their neighbours' counts and shares take in part of that weight."], "structure": {"cell": {"a": 4.77, "b": 7.962, "c": 6.243, "beta": 104.77}, "sites": [["Zr", "4i", 0.3995, 0, 0.7256], ["Ni", "4e", 0.25, 0.25, 0], ["Ni", "8j", 0.1158, 0.1658, 0.3451], ["Si", "2a", 0, 0, 0]], "relaxed_in": "r²SCAN", "starting_structure": "a calculated one, made by putting other elements into a structure from the Materials Project or the Crystallography Open Database and relaxing it with the learned potential PET-OMat"}, "values": {"filled_shells": {"Zr 4d": {"electrons_per_atom": 3.2, "centre_eV": -2.72, "lower_mark_eV": -5.3, "upper_mark_eV": -0.6}, "Ni 3d": {"electrons_per_atom": 8.8, "centre_eV": -2.11, "lower_mark_eV": -3.8, "upper_mark_eV": -0.8}, "Si 3p": {"electrons_per_atom": 3.2, "centre_eV": -4.52, "lower_mark_eV": -6.7, "upper_mark_eV": -1.2}}, "states_at_the_fermi_level_per_eV_per_atom": 0.68, "mean_states_per_eV_per_atom_in_ranges_from_the_fermi_level": {"−1.5 to 0 eV": 1.59, "−0.3 to 0 eV": 0.69, "0 to 0.3 eV": 0.72, "0 to 1.5 eV": 0.55}, "shares_at_the_fermi_level_percent": {"Ni 3d": 54, "Zr 4d": 26, "Si 3p": 5, "the rest": 15}, "states_at_the_fermi_level_per_eV_per_atom_of_its_element": {"Zr 4d": 0.78, "Ni 3d": 0.56, "Si 3p": 0.28}}, "ground_state": {"method": "r²SCAN", "program": "our DFT code", "energy_above_hull_meV_per_atom": 19, "magnetic_order": "none"}, "notes_on_the_results": {"notes": ["Within 1.5 eV of the Fermi level the density of states, per eV and atom and averaged over about 0.1 eV, is highest (2.54) at −1.40 eV. Within 1.5 eV of the Fermi level it is lowest (0.37) at +1.25 eV."]}, "run_times": {"this_property": ["Our DFT code, r²SCAN single point with density of states (9 atoms, 486 k-points, 3,179-point k-mesh for the density of states): 40 s on 16 vCPUs (AMD EPYC)."]}}